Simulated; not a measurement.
{"formula": "Ba3Ir2Ga", "space_group": "P2_1/c", "property": "relaxed structure and formation energy", "method": {"name": "r²SCAN", "program": "our DFT code", "known_error": "On alloys and other crystals with few anions or none in our tests, it missed measured formation enthalpies by 0.05 eV per atom and volumes by 1.5% on average. Its competing phases and elements may have used any of our builds. Put on one zero, their energies agreed within 0.13 meV per atom in nine of ten, but about one magnetic run in fifty ended in another state."}, "notes": ["A learned potential took the relaxation's first steps, and DFT finished it. No distortion of lower symmetry was looked for, except any that an order of spins or orbitals brings, so the crystal may be unstable against one.", "The values with spin–orbit coupling rest on a further run, with no atom moved. All the others leave it out. In our tests on six compounds, our DFT code and VASP differed by 0.01 eV per atom on average in the coupling's effect on the formation energy.", "The hull is built from a list of measured and predicted phases of these elements, in the same method. Most of those were relaxed by a learned potential and then loosely by DFT, which in a few left the potential's cell as it was.", "In our tests the cohesive energies of 22 transition metals missed by 0.4 eV per atom on average, and a compound carries its elements' errors in proportion.", "The states at the Fermi level are averaged over about 0.1 eV.", "A label such as Ba1 counts that element's sites, in the structure's order.", "The formation energy is relative to bcc Ba, fcc Ir and α-Ga.", "Our list of phases has no other structure of this formula, so none was compared."], "values": {"formation_energy_eV_per_atom": -0.387, "energy_above_hull_meV_per_atom": 29, "cohesive_energy_eV_per_atom": 4.25, "band_gap_eV": 0.0, "states_at_fermi_level_per_eV_per_atom": 0.5, "unenhanced_sommerfeld_coefficient_mJ_per_K2_per_mol_of_atoms": 1.17, "density_g_per_cm3": 7.43, "volume_Å3_per_atom": 32.27, "magnetic_order": "none", "formation_energy_with_spin_orbit_eV_per_atom": -0.371, "band_gap_with_spin_orbit_eV": 0.0, "states_at_fermi_level_with_spin_orbit_per_eV_per_atom": 0.51, "dimensions_of_bonding": 3, "is_polar": false, "nearest_neighbours_Å": {"Ir–Ga": 2.42, "Ba–Ir": 3.03}, "neighbours": {"Ba1": "4 Ir at 3.03 to 3.72 Å and 3 Ga (2 at 3.63 and 1 at 3.79 Å)", "Ba2": "5 Ir at 3.09 to 3.69 Å, 2 Ga at 3.46 and 3.64 Å and 1 Ba at 3.82 Å", "Ba3": "3 Ir (2 at 3.08 and 1 at 3.27 Å), 3 Ga (1 at 3.50, 1 at 3.63 and 1 at 3.89 Å) and 2 Ba at 3.77 and 3.87 Å", "Ir1": "1 Ga at 2.42 Å, 1 Ir at 2.53 Å (Ga–Ir–Ir 128°) and 6 Ba at 3.08 to 3.72 Å", "Ir2": "1 Ga at 2.42 Å, 1 Ir at 2.53 Å (Ga–Ir–Ir 151°) and 6 Ba at 3.03 to 3.69 Å", "Ga": "2 Ir at 2.42 Å (166° apart) and 8 Ba at 3.46 to 3.89 Å"}, "lowest_mixture_of_other_formulas": [{"formula": "Ba2IrGa", "space_group": "R3m", "share_of_atoms": 0.603, "formation_energy_eV_per_atom": -0.464, "structure_is_from": "OQMD"}, {"formula": "Ba8Ir7", "space_group": "P-6m2", "share_of_atoms": 0.357, "formation_energy_eV_per_atom": -0.312, "structure_is_from": "our own calculations"}, {"formula": "BaIr2Ga2", "space_group": "Fddd", "share_of_atoms": 0.04, "formation_energy_eV_per_atom": -0.648, "structure_is_from": "OQMD"}], "energy_above_that_mixture_meV_per_atom": 29}, "structure": {"cell": {"a": 6.54, "b": 12.257, "c": 10.213, "beta": 108.93}, "sites": [["Ba", "4e", 0.1758, 0.2284, 0.3426], ["Ba", "4e", 0.2162, 0.5885, 0.9643], ["Ba", "4e", 0.2898, 0.5422, 0.5873], ["Ir", "4e", 0.2357, 0.5194, 0.2591], ["Ir", "4e", 0.3706, 0.1432, 0.6585], ["Ga", "4e", 0.4047, 0.6963, 0.3155]], "relaxed_in": "r²SCAN", "before_relaxation": {"source": "a calculated one from the Alexandria database", "space_group": "P2_1/c", "cell": {"a": 6.63, "b": 12.272, "c": 10.379, "beta": 109.19}, "sites": [["Ba", "4e", 0.1716, 0.2279, 0.341], ["Ba", "4e", 0.218, 0.59, 0.9654], ["Ba", "4e", 0.2902, 0.5434, 0.5872], ["Ir", "4e", 0.232, 0.5199, 0.2605], ["Ir", "4e", 0.3664, 0.1411, 0.6557], ["Ga", "4e", 0.408, 0.6971, 0.3167]]}}, "notes_on_the_results": {"notes": ["No lower state came from starting with parallel or opposed spins."]}, "run_times": {"relaxation_and_ground_state": ["The learned potential PET-MAD, first guess at the structure, which DFT may not use (24 atoms): 12 s on 4 vCPUs (AMD EPYC).", "Our DFT code, r²SCAN single point, 9 runs: from 31 s (24 atoms, 48 k-points, light settings) to 7.6 min (24 atoms, 48 k-points, spin-polarised, light settings) on 4 vCPUs, summing to 19 min.", "Our DFT code, r²SCAN single point, 2 runs (24 atoms, 48 k-points, spin-polarised, light settings): 4 s each on one H100 GPU.", "Our DFT code, r²SCAN single point, 2 runs (24 atoms, 48 k-points, spin-polarised, light settings): 15 to 28 s each on 16 vCPUs (AMD EPYC).", "Our DFT code, r²SCAN relaxation (24 atoms, 60 k-points, 6 steps): 2.7 min on 4 vCPUs (Intel Xeon 6975P-C).", "Our DFT code, r²SCAN single point with band energies (24 atoms, 60 k-points, bands at 123 k-points): 4 s on one H100 GPU.", "Our DFT code, r²SCAN single point with density of states (24 atoms, 45 k-points, 360-point k-mesh for the density of states): 2.8 min on 4 vCPUs (Intel Xeon 6975P-C).", "Our DFT code, r²SCAN+SOC single point with density of states (24 atoms, 45 k-points, 360-point k-mesh for the density of states): 95 s on 16 vCPUs (AMD EPYC).", "Together these used 2.3 vCPU-hours and 12 s of an H100."]}}